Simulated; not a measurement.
{"formula": "ScGaAl2O6", "space_group": "C2/c", "property": "effective masses", "method": {"name": "r²SCAN without spin–orbit coupling or phonons, as the bare bands' conductivity masses, averaged over each edge's carriers at 300 K", "program": "The DFT code and BoltzTraP2 26.3.1", "known_error": "In our tests against HSE06 with spin–orbit coupling, r²SCAN's mean masses were 8% off for the electrons of 12 semiconductors and 13% off for the holes of nine, which were mostly too light."}, "notes": ["A carrier's mass is the harmonic mean over directions.", "The distance to the next band is the least at one k-point, among the states within 0.1 eV of the edge.", "Coordinates of k are in the reciprocal axes of the conventional cell.", "The remaining notes are on the crystal's structure and ground state.", "The gap in r²SCAN is typically 20 to 30% too narrow, by our tests."], "structure": {"cell": {"a": 9.406, "b": 8.906, "c": 5.142, "beta": 99.63}, "sites": [["Sc", "4e", 0, 0.0984, 0.25], ["Ga", "4e", 0, 0.7178, 0.25], ["Al", "8f", 0.19, 0.4106, 0.2968], ["O", "8f", 0.1105, 0.2637, 0.0979], ["O", "8f", 0.1184, 0.0947, 0.6336], ["O", "8f", 0.1367, 0.4226, 0.6148]], "relaxed_in": "r²SCAN", "starting_structure": "a calculated one from the Alexandria database"}, "values": {"electron_mass_mₑ": 0.49, "electron_masses_by_direction_mₑ": {"at 17° from c": 0.43, "along b": 0.51, "at 17° from the normal to the bc plane": 0.53}, "electron_density_of_states_mass_mₑ": 0.47, "effective_density_of_conduction_states_at_300_K_per_cm3": 8.2e+18, "conduction_bottom_at": "Γ", "distance_to_the_next_conduction_band_eV": 0.52, "hole_mass_mₑ": 2.6, "hole_masses_by_direction_mₑ": {"along [10−1]": 1.1, "along b": 4.2, "at 27° from the normal to the ab plane": 15}, "hole_density_of_states_mass_mₑ": 3.9, "effective_density_of_valence_states_at_300_K_per_cm3": 1.9e+20, "valence_top_at": "zone-boundary point k = (1, 0, 0)", "distance_to_the_next_valence_band_eV": 0.27}, "ground_state": {"method": "r²SCAN", "program": "dft", "energy_above_hull_meV_per_atom": 64, "magnetic_order": "none"}, "run_times": {"this_property": ["r²SCAN single point with band energies, 5 runs (20 atoms, 48 k-points): from 10 s (bands at 89 k-points) to 17 s (bands at 320 k-points) on 16 vCPUs (AMD EPYC), summing to 71 s.", "BoltzTraP2, band interpolation and Boltzmann transport (20 atoms, 4 bands, 609 irreducible k-points): 10 s on 4 vCPUs (AMD EPYC).", "Together these used 20 vCPU-minutes."]}}